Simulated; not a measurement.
{"formula": "CrFe2Ni9", "space_group": "P4/mmm", "property": "electric field gradients and quadrupole couplings", "method": {"name": "r²SCAN", "program": "our DFT code", "known_error": "In our tests on 74 crystals, none a known magnet or with a U, 83 quadrupole couplings lay typically 10% from the measured ones, but small ones can be far off, and in four salts with nearly degenerate d orbitals Fe's Mössbauer splittings were mostly 1.6 to 3 times too large."}, "notes": ["The gradients are for atoms at rest. Vzz is the tensor's principal value of largest size. A coupling is the size of eQVzz/h, for the isotope's tabulated quadrupole moment Q (Stone, IAEA, INDC(NDS)-0833, 2021). A site's number counts its element's sites in the structure's order.", "The gradient at Ni1, Ni2, Ni3 and Ni4 is less sure than the known error says. In our repeats of gradients over 0.3 × 10²¹ V/m² that passed our other checks, our DFT code's and VASP's sizes differed by over a quarter at 17 of 48 sites of Ni and 12 of 44 of Ir, against 4% of all others.", "The gradients are those of the magnetic state, whose order, uneven filling of the orbitals or slight distortion can give a site a gradient or an asymmetry that the structure's symmetry forbids. Where it makes a site's atoms differ, the largest is given. An NQR line leaves out the hyperfine field of that order, which would split it.", "The remaining notes are on the crystal's structure and ground state.", "r²SCAN puts the magnetic metals Cr, Fe and Co too low in energy beside many of their compounds, so one that has been made can seem unstable, most of all where that element is among its competing phases.", "r²SCAN can give a metal moments that are too large, or that the real one lacks, and can choose the wrong order."], "caution": "Some of these results are doubtful; see the notes after them.", "values": {"sites": {"Cr": {"Vzz_1e21_V_per_m2": -0.72, "asymmetry": 0.0, "Vzz_axis": "along c", "isotope": "53Cr", "quadrupole_coupling_size_MHz": 2.6, "highest_NQR_line_MHz": 1.3}, "Fe": {"Vzz_1e21_V_per_m2": -0.02}, "Ni1": {"Vzz_1e21_V_per_m2": 0.42, "asymmetry": 0.0, "isotope": "61Ni", "quadrupole_coupling_size_MHz": 1.64, "highest_NQR_line_MHz": 0.82}, "Ni2": {"Vzz_1e21_V_per_m2": 0.9, "asymmetry": 0.47, "isotope": "61Ni", "quadrupole_coupling_size_MHz": 3.51, "highest_NQR_line_MHz": 1.82}, "Ni3": {"Vzz_1e21_V_per_m2": 0.89, "asymmetry": 0.0, "isotope": "61Ni", "quadrupole_coupling_size_MHz": 3.47, "highest_NQR_line_MHz": 1.73}, "Ni4": {"Vzz_1e21_V_per_m2": 1.04, "asymmetry": 0.13, "isotope": "61Ni", "quadrupole_coupling_size_MHz": 4.05, "highest_NQR_line_MHz": 2.03}}}, "structure": {"cell": {"a": 3.527, "c": 10.562}, "sites": [["Cr", "1a", 0, 0, 0], ["Fe", "2g", 0, 0, 0.3336], ["Ni", "1c", 0.5, 0.5, 0], ["Ni", "2e", 0, 0.5, 0.5], ["Ni", "2h", 0.5, 0.5, 0.3352], ["Ni", "4i", 0, 0.5, 0.1708]], "relaxed_in": "r²SCAN", "starting_structure": "a calculated one from the Alexandria database"}, "ground_state": {"method": "r²SCAN", "program": "our DFT code", "energy_above_hull_meV_per_atom": 11, "magnetic_order": "ferromagnetic"}, "notes_on_the_results": {"notes": ["At Cr, a coarser mesh of k-points changes the gradient by 6%.", "By Löwdin's projections, Cr's d orbitals hold 5.22 electrons, and dxy + dx²−y² − (dxz + dyz)/2 − dz² is −0.04, with z along the axis of Vzz. These counts move charge from anions to cations, so they compare only between sites with like neighbours, and to about 0.03 electron. A positive imbalance makes Vzz more positive, but uneven p orbitals, which aren't counted, often outweigh it.", "At Fe, Ni1, Ni2, Ni3 and Ni4, a coarser mesh of k-points may change the gradient by up to a quarter, or by 0.04 × 10²¹ V/m² where it is small.", "At Fe the asymmetry comes out as 0.00. Only Vzz is given as a value, and it shows only that the gradient is near zero, since in a metal so small a one may be mostly the k-mesh's noise."]}, "run_times": {"this_property": ["Our DFT code, r²SCAN single point with electric field gradients, 2 runs (12 atoms, spin-polarised): 56 s (726 k-points) and 80 s (1,352 k-points) on 16 vCPUs (AMD EPYC).", "Our DFT code, r²SCAN single point (12 atoms, 726 k-points, spin-polarised): 60 s on 16 vCPUs (AMD EPYC).", "Together these used 52 vCPU-minutes."]}}